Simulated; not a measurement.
{"formula": "Ca2Au2Al3", "space_group": "C2/m", "property": "Bader charges", "method": {"name": "r²SCAN, with Bader's analysis of the density", "program": "our DFT code", "known_error": "In our tests on over 100 crystals, our DFT code's and VASP's mean charges of an element differed by 0.01 e in the median, and by about 0.3 e at most, in perchlorates, where our DFT code's match a calculation with all the electrons."}, "notes": ["Sites are numbered by element in the order of the structure's list, and are given only where an element's atoms differ by 0.05 e or more.", "A Bader charge is not an oxidation state: in a salt it's usually smaller, and in an alloy it also counts how the atoms share the space.", "Our own script averages the atoms' charges, and gives any maximum of the density on a bond between two like atoms of a non-metal or metalloid to those atoms.", "Electrons between the atoms, as in an electride, count as an atom's unless the density has a maximum there.", "The values leave out spin–orbit coupling."], "structure": {"cell": {"a": 10.718, "b": 4.313, "c": 7.151, "beta": 117.61}, "sites": [["Ca", "4i", 0.3546, 0, 0.2232], ["Au", "4i", 0.3625, 0, 0.7792], ["Al", "2a", 0, 0, 0], ["Al", "4i", 0.1271, 0, 0.4359]], "relaxed_in": "r²SCAN", "starting_structure": "a calculated one from the Alexandria database"}, "values": {"mean_charges_e": {"Ca": 1.36, "Au": -2.7, "Al": 0.89}, "charges_of_unlike_sites_e": {"Al1": 0.99, "Al2": 0.85}, "mean_basin_volumes_Å3": {"Ca": 14.3, "Au": 35.3, "Al": 15.7}}, "ground_state": {"method": "r²SCAN", "program": "our DFT code", "energy_above_hull_meV_per_atom": 67, "magnetic_order": "none"}, "run_times": {"this_property": ["Our DFT code, r²SCAN single point with Bader charges (7 atoms, 672 k-points): 11 s on 16 vCPUs (AMD EPYC)."]}}